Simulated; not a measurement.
{"formula": "CsSnVBr6", "space_group": "P312", "property": "effective masses", "method": {"name": "r²SCAN+U+rVV10 without spin–orbit coupling or phonons, as the bare bands' conductivity masses, averaged over each edge's carriers at 300 K", "program": "The DFT code and BoltzTraP2 26.3.1"}, "notes": ["A carrier's mass is the harmonic mean over directions.", "The distance to the next band is the least at one k-point, among the states within 0.1 eV of the edge.", "Spin–orbit coupling on its heavy atoms can change the masses markedly.", "The moments are held in their order, which a real crystal may have lost at 300 K. Another order, even of nearly the same energy, can halve or double a heavy mass.", "Values are capped at 50 mₑ. A heavier mass is only rough, and the interpolation's noise can make it far too light.", "These masses can depend strongly on the U, and with the same U two codes differed by a quarter in one of our tests. Real carriers in such a crystal may hop as small polarons, which are left out.", "The remaining notes are on the crystal's structure and ground state.", "In our tests on five chlorides and bromides, the gap in r²SCAN with a U was up to 1.5 eV too narrow.", "r²SCAN+U+rVV10 can choose the wrong magnetic order, or give one to a crystal that really has none."], "caution": "Some of these results are doubtful; see the notes after them.", "structure": {"cell": {"a": 6.992, "c": 8.064}, "sites": [["Cs", "1a", 0, 0, 0], ["Sn", "1d", "1/3", "2/3", 0.5], ["V", "1f", "2/3", "1/3", 0.5], ["Br", "6l", 0.3718, 0.0221, 0.6888]], "relaxed_in": "r²SCAN+U+rVV10 (U = 1 eV on V)", "starting_structure": "a calculated one from the Alexandria database"}, "values": {"electron_mass_mₑ": 40, "electron_masses_by_direction_mₑ": {"in the ab plane": 26, "along c": "over 50"}, "electron_density_of_states_mass_mₑ": 12, "effective_density_of_conduction_states_at_300_K_per_cm3": 1.1e+21, "distance_to_the_next_conduction_band_of_its_spin_eV": 2.3, "hole_mass_mₑ": 11, "hole_masses_by_direction_mₑ": {"in the ab plane": 7.3, "along c": "over 50"}, "hole_density_of_states_mass_mₑ": 15, "effective_density_of_valence_states_at_300_K_per_cm3": 1.4e+21, "distance_to_the_next_valence_band_of_its_spin_eV": 0.14}, "ground_state": {"method": "r²SCAN+U+rVV10", "program": "dft", "energy_above_hull_meV_per_atom": 90, "magnetic_order": "antiferromagnetic", "kind_of_order_is_decided_in_this_method": false}, "notes_on_the_results": {"notes": ["Electrons: 26.5 mₑ in the ab plane and 9100 along c, with a harmonic mean of 39.7. Their density-of-states mass, with all bands and valleys, is 12.4 mₑ. At the edge's own wavevector, the next band of its spin lies 2.34 eV higher. Among the states within 0.1 eV of the edge, that vertical distance falls to about 2.30 eV.", "Holes: 7.29 mₑ in the ab plane and 6800 along c, with a harmonic mean of 10.9. Their density-of-states mass, with all bands and valleys, is 14.6 mₑ. At the edge's own wavevector, the next band of its spin lies 0.21 eV lower. Among the states within 0.1 eV of the edge, that vertical distance falls to about 0.14 eV.", "The magnetic cell is twice as large as the crystal's primitive cell. That folds the bands, so the next band can be the same one, brought from another wavevector.", "The remaining notes are on the crystal's structure and ground state.", "The magnetic order is undecided, since the lowest states are too close to rank with confidence.", "The gap depends on the order: in r²SCAN+U+rVV10 and on the same k-points, another state, with a net moment of 2.0 μB per formula unit, has a gap that is 0.06 eV narrower."], "on_the_method": {"known_error": "We have no test on magnets or on bands as narrow as its electrons' and holes', whose masses depend strongly on the functional and the U, and whose real carriers often hop as small polarons."}}, "run_times": {"this_property": ["r²SCAN+U+rVV10 single point with band energies, 6 runs (18 atoms, 54 k-points, spin-polarised): from 33 s (bands at 2 k-points) to 4.7 min (bands at 320 k-points) on 16 vCPUs (Intel Xeon), summing to 12 min.", "BoltzTraP2, band interpolation and Boltzmann transport (18 atoms, 10 bands, 217 irreducible k-points): 3 s on 4 vCPUs (AMD EPYC).", "Together these used 3.3 vCPU-hours."]}}